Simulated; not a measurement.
{"formula": "Ca2Mg2As2O", "space_group": "I4/mmm", "property": "Seebeck coefficient against doping and temperature", "of": {"carriers": "holes"}, "method": {"name": "Boltzmann equation at a constant relaxation time, on r²SCAN's bands with spin–orbit coupling", "program": "The DFT code and BoltzTraP2 26.3.1", "known_error": "In our only tests with gaps over 1 eV in r²SCAN, on three oxides and TiCoSb, whose gaps reach 2.2 eV, it fell short of all 14 measured coefficients, typically by a third."}, "notes": ["BoltzTraP2 interpolated the bands from 141 k-points that symmetry leaves distinct, and misses further points near the edges by about 1 meV.", "Each mass is that of one parabolic band with as many holes and the same conductivity or Seebeck coefficient.", "The values without an axis are for grains of all orientations side by side.", "While one sign of carrier conducts, the coefficient depends on how the relaxation time changes with energy, and not on its length. The second set of values has scattering in proportion to the density of states, which in doped crystals missed measurements by more, nearly always falling short, and sometimes had the wrong sign.", "Doping only moves the Fermi level in the static crystal's bands, which is crude at 10²¹ per cm³. Phonon drag and polarons are left out, and whether the crystal can be so doped or so heated isn't calculated.", "The remaining notes are on the crystal's structure and ground state.", "The gap in r²SCAN is typically 20 to 30% too narrow, by our tests."], "caution": "Some of these results are doubtful; see the notes after them.", "values": {"net_doping_per_cm3": [1e+18, 1e+19, 1e+20, 1e+21], "seebeck_coefficient_microvolt_per_K": {"300 K": [506, 313, 151, 65], "600 K": [642, 445, 260, 126], "900 K": [726, 529, 337, 175]}, "seebeck_coefficient_with_scattering_by_density_of_states_microvolt_per_K": {"300 K": [409, 219, 78, 23], "600 K": [535, 339, 160, 50], "900 K": [601, 415, 225, 82]}, "seebeck_coefficient_by_axis_microvolt_per_K": {"a": {"300 K": [504, 311, 150, 63], "600 K": [639, 442, 257, 121], "900 K": [719, 523, 330, 167]}, "c": {"300 K": [545, 349, 162, 89], "600 K": [684, 486, 300, 190], "900 K": [799, 602, 409, 244]}}, "conductivity_over_relaxation_time_1e18_per_ohm_m_s": {"300 K": [0.047, 0.46, 4.0, 31], "600 K": [0.037, 0.37, 3.6, 31], "900 K": [0.033, 0.33, 3.2, 29]}, "conductivity_over_relaxation_time_by_axis_1e18_per_ohm_m_s": {"a": {"300 K": [0.067, 0.65, 5.7, 44], "600 K": [0.053, 0.52, 5.0, 42], "900 K": [0.045, 0.45, 4.4, 39]}, "c": {"300 K": [0.0066, 0.067, 0.71, 6.0], "600 K": [0.0069, 0.069, 0.69, 7.6], "900 K": [0.008, 0.08, 0.81, 9.3]}}, "undoped_seebeck_coefficient_microvolt_per_K": {"900 K": -375}, "undoped_seebeck_coefficient_with_scattering_by_density_of_states_microvolt_per_K": {"900 K": -744}, "undoped_seebeck_coefficient_by_axis_microvolt_per_K": {"a": {"900 K": -389}, "c": {"900 K": -149}}, "undoped_conductivity_over_relaxation_time_1e18_per_ohm_m_s": {"900 K": 0.002}, "undoped_conductivity_over_relaxation_time_by_axis_1e18_per_ohm_m_s": {"a": {"900 K": 0.0028}, "c": {"900 K": 0.00035}}, "undoped_carriers_of_each_sign_per_cm3": {"900 K": 1.5e+16}, "fermi_level_below_the_valence_band_top_eV": {"300 K": [-0.08, -0.02, 0.06, 0.22], "600 K": [-0.24, -0.12, 0.01, 0.2], "900 K": [-0.43, -0.25, -0.06, 0.16]}, "conductivity_mass_in_electron_masses": {"300 K": [0.6, 0.62, 0.7, 0.91], "600 K": [0.76, 0.76, 0.79, 0.92], "900 K": [0.86, 0.86, 0.87, 0.96]}, "seebeck_mass_in_electron_masses": {"300 K": [1.1, 1.1, 1.3, 2.2], "600 K": [1.6, 1.6, 1.7, 2.4], "900 K": [2.0, 2.0, 2.1, 2.6]}, "highest_power_factor_over_relaxation_time_1e10_W_per_m_K2_s": {"300 K": 13, "600 K": 49, "900 K": 90}, "doping_at_that_power_factor_per_cm3": {"300 K": 1e+21, "600 K": 1e+21, "900 K": 1e+21}, "seebeck_coefficient_at_that_power_factor_microvolt_per_K": {"300 K": 65, "600 K": 126, "900 K": 175}, "with_a_coefficient_of_at_least_100_microvolt_per_K": {"highest_power_factor_over_relaxation_time_1e10_W_per_m_K2_s": {"300 K": 11}, "doping_at_that_power_factor_per_cm3": {"300 K": 3e+20}, "seebeck_coefficient_at_that_power_factor_microvolt_per_K": {"300 K": 101}}, "gap_of_these_bands_eV": 1.34}, "structure": {"cell": {"a": 4.208, "c": 14.993}, "sites": [["Ca", "4e", 0, 0, 0.1655], ["Mg", "4c", 0, 0.5, 0], ["As", "4e", 0, 0, 0.3698], ["O", "2a", 0, 0, 0]], "relaxed_in": "r²SCAN", "starting_structure": "a calculated one, made by putting other elements into a structure from the Materials Project or the Crystallography Open Database and relaxing it with the learned potential PET-OMat"}, "ground_state": {"method": "r²SCAN", "program": "dft", "energy_above_hull_meV_per_atom": 12, "magnetic_order": "none"}, "notes_on_the_results": {"notes": ["The bands have a gap of 1.34 eV, against a gap of 1.42 eV without spin–orbit coupling.", "Within 0.3 eV of their top, the valence bands have maxima at Γ (one valley), at Γ (one valley, 0.04 eV lower), at Γ (one valley, 0.26 eV lower) and at the zone-boundary point k = (0, 0, 1) (one valley, 0.28 eV lower). Here k is in the reciprocal axes of the conventional cell. Valleys with a barrier of under 15 meV between them count as one.", "At 900 K and light doping, the undoped crystal's own electrons and holes shrink the second set's values, which then hang on the gap.", "The undoped values hang on the gap, and the coefficient above all on the assumption that electrons and holes have the same relaxation time. At 900 K they hold only for a perfect crystal, since a real one's defects can outnumber so few carriers. At 300 and 600 K the gap is too wide for the sums to give them.", "The highest power factor is sought among the dopings of 10¹⁷ to 10²¹ per cm³ that give the coefficient the carriers' own sign, and leave the Fermi level within 0.5 eV of the gap. At 300, 600 and 900 K it is still rising at one of those limits. At 300 K its coefficient is under 100 μV/K in size, so the carriers' own conduction of heat would leave a poor thermoelectric."]}, "run_times": {"this_property": ["r²SCAN+SOC single point with band energies, 3 runs (7 atoms, 64 k-points): from 7 s (bands at 46 k-points) to 9 s (bands at 67 k-points) on 16 vCPUs (AMD EPYC), summing to 24 s.", "BoltzTraP2, band interpolation and Boltzmann transport (7 atoms, 7 bands, 141 irreducible k-points): 4 s on 4 vCPUs (Intel Xeon).", "BoltzTraP2, band interpolation and search for valleys (7 atoms, 7 bands, 141 irreducible k-points): 3 s on 4 vCPUs (Intel Xeon).", "Together these used 6.9 vCPU-minutes."]}}